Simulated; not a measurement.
{"formula": "Rb3Ag3P2", "space_group": "R-3m", "property": "relaxed structure and formation energy", "method": {"name": "r²SCAN+rVV10", "program": "dft"}, "notes": ["A learned potential took the relaxation's first steps, and DFT finished it. No distortion of lower symmetry was looked for, except any that an order of spins or orbitals brings, so the crystal may be unstable against one.", "The hull is built from a list of measured and predicted phases of these elements, in the same method. Most of those were relaxed by a learned potential and then loosely by DFT, which in a few left the potential's cell as it was.", "In our tests the cohesive energies of 22 transition metals missed by 0.4 eV per atom on average, and a compound carries its elements' errors in proportion.", "A label such as Rb1 counts that element's sites, in the structure's order.", "The formation energy is relative to bcc Rb, fcc Ag and black P (measured enthalpies usually start from red P or else from white P, which lies higher).", "Our list of phases has no other structure of this formula, so none was compared.", "The gap in r²SCAN+rVV10 is typically 20 to 30% too narrow, by our tests."], "structure": {"cell": {"a": 6.054, "c": 21.081}, "sites": [["Rb", "3a", 0, 0, 0], ["Rb", "6c", 0, 0, 0.4072], ["Ag", "9d", 0.5, 0, 0.5], ["P", "6c", 0, 0, 0.2481]], "relaxed_in": "r²SCAN+rVV10", "before_relaxation": {"source": "a calculated one, made by putting other elements into a structure from the Materials Project or the Crystallography Open Database and relaxing it with the learned potential PET-OMat", "space_group": "R-3m", "cell": {"a": 6.35, "c": 20.838}, "sites": [["Rb", "3a", 0, 0, 0], ["Rb", "6c", 0, 0, 0.407], ["Ag", "9d", 0.5, 0, 0.5], ["P", "6c", 0, 0, 0.2448]]}}, "values": {"formation_energy_eV_per_atom": -0.384, "energy_above_hull_meV_per_atom": 0, "cohesive_energy_eV_per_atom": 2.77, "band_gap_eV": 1.59, "gap_is_direct": true, "least_direct_gap_eV": 1.59, "density_g_per_cm3": 4.78, "volume_Å3_per_atom": 27.88, "magnetic_order": "none", "dimensions_of_bonding": 3, "is_polar": false, "nearest_neighbours_Å": {"Ag–P": 2.45, "Rb–P": 3.35, "Rb–Rb": 3.83}, "neighbours": {"Rb1": "6 Rb at 3.83 Å, 6 Ag at 3.92 Å and 6 P at 3.93 Å [RbP₆ octahedron, angles 79 to 101°]", "Rb2": "4 P (1 at 3.35 and 3 at 3.50 Å), 6 Ag at 3.60 Å and 4 Rb (3 at 3.83 and 1 at 3.91 Å)", "Ag": "2 P at 2.45 Å (180° apart), 4 Ag at 3.03 Å and 6 Rb (4 at 3.60 and 2 at 3.92 Å)", "P": "3 Ag at 2.45 Å and 7 Rb (1 at 3.35, 3 at 3.50 and 3 at 3.93 Å)"}, "lowest_mixture_of_other_formulas": [{"formula": "Rb2AgP", "space_group": "Cmcm", "share_of_atoms": 0.625, "formation_energy_eV_per_atom": -0.411, "structure_is_by_analogy": true}, {"formula": "Ag", "share_of_atoms": 0.219}, {"formula": "Rb2P3", "space_group": "Fmmm", "share_of_atoms": 0.156, "formation_energy_eV_per_atom": -0.567, "structure_is_from": "the Materials Project"}], "energy_above_that_mixture_meV_per_atom": -39}, "notes_on_the_results": {"notes": ["The relaxed crystal is itself among the listed phases, one from OQMD.", "No moments survive from a start with parallel spins.", "The band gap is direct, at the zone-boundary point k = (0, 0, 1.5). Here k is in the reciprocal axes of the conventional cell."], "on_the_method": {"known_error": "On compounds with a large volume per atom in our tests, it missed measured formation enthalpies by 0.06 eV per atom and volumes by 1.7% on average. Its competing phases and elements may have used any of our builds. Put on one zero, their energies agreed within 0.13 meV per atom in nine of ten, but about one magnetic run in fifty ended in another state."}}, "run_times": {"relaxation_and_ground_state": ["The learned potential PET-MAD, first guess at the structure, which DFT may not use (8 atoms): 14 s on 4 vCPUs (Intel Xeon).", "r²SCAN+rVV10 single point, 2 runs (8 atoms): 8 s (50 k-points, spin-polarised) and 9 s (196 k-points) on 4 vCPUs.", "r²SCAN+rVV10 relaxation (8 atoms, 50 k-points, 6 steps): 10 s on 4 vCPUs (Intel Xeon).", "r²SCAN+rVV10 single point with band energies, 2 runs (8 atoms, 50 k-points): 7 s (bands at 12 k-points) and 10 s (bands at 48 k-points) on 4 vCPUs.", "Together these used 3.9 vCPU-minutes."]}}